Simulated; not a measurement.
{"formula": "SrPbGeS4", "space_group": "P2_1/m", "property": "relaxed structure and formation energy", "method": {"name": "r²SCAN+rVV10", "program": "dft"}, "notes": ["A learned potential took the relaxation's first steps, and DFT finished it. No distortion of lower symmetry was looked for, except any that an order of spins or orbitals brings, so the crystal may be unstable against one.", "The values with spin–orbit coupling rest on a further run, with no atom moved. All the others leave it out. In our tests on four compounds of Pb, formation energies lay 0.12 eV per atom below measured enthalpies on average without the coupling, and 0.03 below with it.", "The hull is built from a list of measured and predicted phases of these elements, in the same method. Most of those were relaxed by a learned potential and then loosely by DFT, which in a few left the potential's cell as it was.", "Without spin–orbit coupling, which lowers free atoms of Tl, Pb, Bi and Po, the cohesive energy is too high.", "A label such as S1 counts that element's sites, in the structure's order.", "Our list of phases has no other structure of this formula, so none was compared.", "The gap in r²SCAN+rVV10 is typically 20 to 30% too narrow, by our tests.", "With spin–orbit coupling a gap in r²SCAN+rVV10 is usually too narrow, so it needn't be nearer the real one than the gap without."], "structure": {"cell": {"a": 6.741, "b": 6.606, "c": 8.149, "beta": 108.02}, "sites": [["Sr", "2e", 0.2309, 0.25, 0.0571], ["Pb", "2e", 0.2468, 0.25, 0.564], ["Ge", "2e", 0.7703, 0.25, 0.2032], ["S", "2e", 0.5834, 0.25, 0.38], ["S", "2e", 0.605, 0.25, 0.9242], ["S", "4f", 0.0039, 0.0049, 0.7354]], "relaxed_in": "r²SCAN+rVV10", "before_relaxation": {"source": "a calculated one from the Alexandria database", "space_group": "P2_1/m", "cell": {"a": 6.878, "b": 6.687, "c": 8.24, "beta": 107.81}, "sites": [["Sr", "2e", 0.2351, 0.25, 0.0584], ["Pb", "2e", 0.2405, 0.25, 0.5627], ["Ge", "2e", 0.7667, 0.25, 0.2017], ["S", "2e", 0.5816, 0.25, 0.3779], ["S", "2e", 0.6021, 0.25, 0.9246], ["S", "4f", 0.0087, 0.004, 0.7377]]}}, "values": {"formation_energy_eV_per_atom": -1.1, "energy_above_hull_meV_per_atom": 20, "cohesive_energy_eV_per_atom": 4.16, "band_gap_eV": 2.07, "gap_is_direct": false, "least_direct_gap_eV": 2.1, "density_g_per_cm3": 4.77, "volume_Å3_per_atom": 24.65, "magnetic_order": "none", "formation_energy_with_spin_orbit_eV_per_atom": -1.062, "band_gap_with_spin_orbit_eV": 1.82, "least_direct_gap_with_spin_orbit_eV": 1.88, "dimensions_of_bonding": 3, "is_polar": false, "nearest_neighbours_Å": {"Ge–S": 2.19, "Pb–S": 2.94, "Sr–S": 2.95}, "neighbours": {"Sr": "8 S at 2.95 to 3.47 Å and 1 Ge at 3.46 Å [1 more S at 4.02 Å]", "Pb": "8 S at 2.94 to 3.48 Å", "Ge": "4 S (1 at 2.19, 1 at 2.20 and 2 at 2.22 Å) [GeS₄ tetrahedron, angles 99 to 118°]", "S1": "1 Ge at 2.19 Å, 1 Sr at 2.95 Å and 3 Pb (1 at 3.08 and 2 at 3.48 Å)", "S2": "1 Ge at 2.20 Å, 3 Sr (1 at 3.04 and 2 at 3.47 Å) and 1 Pb at 3.17 Å", "S3": "1 Ge at 2.22 Å, 2 Pb at 2.94 and 3.02 Å and 2 Sr at 3.06 and 3.14 Å"}, "shortest_distances_of_other_pairs_Å": {"Pb–Ge": 3.62}, "lowest_mixture_of_other_formulas": [{"formula": "Pb2GeS4", "space_group": "P2_1/c", "share_of_atoms": 0.5, "formation_energy_eV_per_atom": -0.586, "structure_is_from": "the Materials Project"}, {"formula": "Sr2GeS4", "space_group": "P2_1/m", "share_of_atoms": 0.5, "formation_energy_eV_per_atom": -1.655, "structure_is_from": "the Materials Project"}], "energy_above_that_mixture_meV_per_atom": 20}, "notes_on_the_results": {"notes": ["Through its 8 S, Sr shares faces with 2 Pb, edges with 4 Sr, 2 Pb and 4 Ge, and corners with 2 Sr and 4 Pb. Through its 8 S, Pb shares faces with 2 Sr, edges with 2 Sr, 4 Pb and 3 Ge, and corners with 4 Sr, 2 Pb and 2 Ge. Through its 4 S, Ge shares edges with 4 Sr and 3 Pb, and corners with 2 Pb.", "The formation energy is relative to fcc Sr (ferromagnetic in r²SCAN+rVV10, unlike the real metal; the moments lower that metal by about 8 meV per Sr atom), fcc Pb, diamond Ge and orthorhombic S₈.", "No moments survive from a start with parallel spins.", "The band gap is indirect, from Γ to a point near k = (0.18, 0, −0.03). At their nearest, the two edges' k-points lie 0.17 Å⁻¹ apart. The least direct gap lies at a point near k = (0.08, 0, −0.01). Here k is in the reciprocal axes of the conventional cell."], "on_the_method": {"known_error": "On compounds with a large volume per atom in our tests, it missed measured formation enthalpies by 0.06 eV per atom and volumes by 1.7% on average. Its competing phases and elements may have used any of our builds. Put on one zero, their energies agreed within 0.13 meV per atom in nine of ten, but about one magnetic run in fifty ended in another state."}}, "run_times": {"relaxation_and_ground_state": ["The learned potential PET-MAD, first guess at the structure, which DFT may not use (14 atoms): 11 s on 4 vCPUs (AMD EPYC).", "r²SCAN+rVV10 single point, 2 runs (14 atoms): 10 s (3×3×3 k-mesh) and 26 s (24 k-points, spin-polarised) on 4 vCPUs (Intel Xeon).", "r²SCAN+rVV10 relaxation, 2 runs (14 atoms): 14 s (120 k-points, 2 steps) and 18 s (24 k-points, 9 steps) on 16 vCPUs (Intel Xeon).", "r²SCAN+rVV10 single point with band energies, 3 runs (14 atoms, 24 k-points): from 8 s (bands at 31 k-points) to 12 s (bands at 75 k-points) on 16 vCPUs (Intel Xeon), summing to 29 s.", "r²SCAN+rVV10+SOC single point with band energies, 2 runs (14 atoms, 3×3×3 k-mesh): 17 s (bands at 14 k-points) and 17 s (with a search for the band edges over many further k-points) on 16 vCPUs (Intel Xeon).", "Together these used 28 vCPU-minutes."]}}